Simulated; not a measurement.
{"formula": "ZrNiAl", "space_group": "P-62c", "property": "relaxed structure and formation energy", "method": {"name": "r²SCAN", "program": "dft", "known_error": "On alloys and other crystals with few anions or none in our tests, it missed measured formation enthalpies by 0.05 eV per atom and volumes by 1.5% on average. Its competing phases and elements may have used any of our builds. Put on one zero, their energies agreed within 0.13 meV per atom in nine of ten, but about one magnetic run in fifty ended in another state."}, "notes": ["A learned potential took the relaxation's first steps, and DFT finished it. No distortion of lower symmetry was looked for, except any that an order of spins or orbitals brings, so the crystal may be unstable against one.", "The hull is built from a list of measured and predicted phases of these elements, in the same method. Most of those were relaxed by a learned potential and then loosely by DFT, which in a few left the potential's cell as it was.", "In our tests the cohesive energies of 22 transition metals missed by 0.4 eV per atom on average, and a compound carries its elements' errors in proportion.", "The states at the Fermi level are averaged over about 0.1 eV.", "A label such as Ni1 counts that element's sites, in the structure's order.", "The formation energy is relative to ω-Zr (lower in r²SCAN than its usual form), ferromagnetic fcc Ni and fcc Al."], "values": {"formation_energy_eV_per_atom": -0.678, "energy_above_hull_meV_per_atom": 0, "cohesive_energy_eV_per_atom": 5.32, "band_gap_eV": 0.0, "states_at_fermi_level_per_eV_per_atom": 0.38, "unenhanced_sommerfeld_coefficient_mJ_per_K2_per_mol_of_atoms": 0.89, "density_g_per_cm3": 6.18, "volume_Å3_per_atom": 15.84, "magnetic_order": "none", "dimensions_of_bonding": 3, "is_polar": false, "nearest_neighbours_Å": {"Ni–Al": 2.43, "Zr–Ni": 2.7}, "neighbours": {"Zr": "5 Ni (2 at 2.70, 2 at 2.72 and 1 at 2.82 Å), 6 Al (2 at 2.93, 2 at 3.00 and 2 at 3.02 Å) and 6 Zr (2 at 3.48, 2 at 3.58 and 2 at 3.63 Å)", "Ni1": "6 Al at 2.43 Å and 3 Zr at 2.82 Å", "Ni2": "3 Al at 2.64 Å and 6 Zr (3 at 2.70 and 3 at 2.72 Å)", "Al": "4 Ni (2 at 2.43 and 2 at 2.64 Å), 6 Zr (2 at 2.93, 2 at 3.00 and 2 at 3.02 Å) and 2 Al at 2.95 Å"}, "shortest_distances_of_other_pairs_Å": {"Ni–Ni": 3.41}, "lowest_mixture_of_other_formulas": [{"formula": "Zr2Ni2Al", "space_group": "P4/mbm", "share_of_atoms": 0.556, "formation_energy_eV_per_atom": -0.576, "structure_is_by_analogy": true}, {"formula": "ZrNiAl2", "space_group": "Cmcm", "share_of_atoms": 0.444, "formation_energy_eV_per_atom": -0.67, "structure_is_from": "Alexandria"}], "energy_above_that_mixture_meV_per_atom": -60}, "structure": {"cell": {"a": 6.876, "c": 6.963}, "sites": [["Zr", "6h", 0.0023, 0.4106, 0.25], ["Ni", "2b", 0, 0, 0.25], ["Ni", "4f", "1/3", "2/3", 0.505], ["Al", "6g", 0.7524, 0, 0]], "relaxed_in": "r²SCAN", "before_relaxation": {"source": "a guess, made by putting other elements into another crystal's structure, and relaxing or resizing it with learned potentials", "space_group": "P-62c", "cell": {"a": 6.787, "c": 7.116}, "sites": [["Zr", "6h", 0.008, 0.4166, 0.25], ["Ni", "2b", 0, 0, 0.25], ["Ni", "4f", "1/3", "2/3", 0.5171], ["Al", "6g", 0.7543, 0, 0]]}}, "notes_on_the_results": {"notes": ["The crystal's structure is within 0.1 Å of space group P-62m.", "No other structure of this formula was found to lie lower.", "The relaxed crystal is itself among the listed phases, one from the Materials Project, and the Materials Project or the COD lists a sample in that entry's space group, which needn't be the relaxed crystal's.", "No lower state came from starting with parallel or opposed spins."]}, "run_times": {"relaxation_and_ground_state": ["The learned potential PET-OMat, first guess at the structure, which DFT may not use (18 atoms): 17 s on 4 vCPUs (AMD EPYC).", "r²SCAN single point, 7 runs (18 atoms): from 23 s (5×5×5 k-mesh, light settings) to 91 s (4×4×4 k-mesh, spin-polarised) on 4 vCPUs (Intel Xeon), summing to 5.5 min.", "r²SCAN single point, 5 runs (spin-polarised, light settings): from 22 s (18 atoms, 5×5×5 k-mesh) to 2.1 min (36 atoms, 90 k-points) on 16 vCPUs (Intel Xeon), summing to 5.5 min.", "r²SCAN relaxation, 2 runs (18 atoms): 21 s (7×7×7 k-mesh, 3 steps) and 32 s (6×6×6 k-mesh, 8 steps) on 16 vCPUs (Intel Xeon).", "r²SCAN single point with band energies (18 atoms, 6×6×6 k-mesh, bands at 92 k-points): 28 s on 16 vCPUs (Intel Xeon).", "Together these used 2.2 vCPU-hours."]}}